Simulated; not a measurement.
{"formula": "Co2PaReO8", "space_group": "Cmmm", "property": "band gap", "method": {"name": "HSE06, without phonons or spin–orbit coupling, but for the values that name the coupling", "program": "dft", "known_error": "In our tests on 44 magnetic insulators of 3d metals, HSE06 missed the measured gap, mostly an edge of absorption, by 0.7 eV on average, and was usually too wide."}, "notes": ["HSE06's band edges were sought on its k-mesh, at points where the ground state's bands lie at or near their edges, and where its own levels pointed to a narrower gap. So a place that symmetry doesn't fix is usually taken from those bands, and is only rough.", "That is with the moments along c, and is only an estimate, since a magnet's band edges may be other states in the two methods.", "Coordinates of k are in the reciprocal axes of the conventional cell.", "The remaining notes are on the crystal's structure and ground state.", "Few compounds of Pa have been made, so a missing competing phase is likelier than usual.", "r²SCAN+U can choose the wrong magnetic order, or give one to a crystal that really has none."], "structure": {"cell": {"a": 6.523, "b": 6.635, "c": 6.563}, "sites": [["Co", "4k", 0, 0, 0.2621], ["Pa", "2b", 0.5, 0, 0], ["Re", "2c", 0.5, 0, 0.5], ["O", "4g", 0.1936, 0, 0], ["O", "4h", 0.2175, 0, 0.5], ["O", "8n", 0, 0.3072, 0.2871]], "relaxed_in": "r²SCAN+U (U = 2.3 eV on Co)", "starting_structure": "a calculated one from the Alexandria database"}, "values": {"band_gap_eV": 2.28, "gap_type": "indirect, but nearly direct", "valence_top_at": "near k = (0.8, 0, 0)", "conduction_bottom_at": "Γ", "least_direct_gap_eV": 2.29, "least_direct_gap_at": "Γ", "band_gap_with_spin_orbit_eV": 2.13, "sizes_of_the_largest_moments_within_atomic_spheres_μB": {"Co": 2.61}}, "ground_state": {"method": "r²SCAN+U", "program": "dft", "energy_above_hull_meV_per_atom": 48, "band_gap_eV": 1.59, "band_gap_with_spin_orbit_eV": 1.44, "magnetic_order": "antiferromagnetic"}, "notes_on_the_results": {"notes": ["The gap with spin–orbit coupling is HSE06's, less the 0.15 eV that the coupling takes from the gap in r²SCAN+U on this structure."]}, "run_times": {"this_property": ["HSE06 single point with band energies (12 atoms, 64 k-points, bands at 5 k-points, spin-polarised): 5.2 min on 16 vCPUs (Intel Xeon)."]}}